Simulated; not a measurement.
{"formula": "YbC6", "space_group": "P6_3/mmc", "property": "electric field gradients and quadrupole couplings", "method": {"name": "r²SCAN", "program": "dft", "known_error": "In our tests on 74 crystals, 83 quadrupole couplings of various elements lay typically 10% from the measured ones, and within 25% four times in five, though small ones can be far off."}, "notes": ["The gradients are for atoms at rest. Vzz is the tensor's principal value of largest size.", "Spin–orbit coupling is left out, which can move the gradients at and beside Yb. In our tests it moved some heavy elements' by next to nothing, and Bi's in Bi₂Se₃ by over half.", "The remaining notes are on the crystal's structure and ground state.", "r²SCAN binds trivalent Yb too weakly, by about 0.6 eV for each Yb atom beyond its usual error, and divalent YbCl₂ by 0.4, in our tests against measurement. It also puts Yb's filled 4f levels too high, which narrows the gap of a compound of divalent Yb or closes it."], "structure": {"cell": {"a": 4.327, "c": 8.802}, "sites": [["Yb", "2c", "1/3", "2/3", 0.25], ["C", "12i", 0.3334, 0, 0]], "relaxed_in": "r²SCAN", "starting_structure": "a calculated one from the Materials Project"}, "values": {"sites": {"Yb": {"Vzz_1e21_V_per_m2": null}, "C": {"Vzz_1e21_V_per_m2": 0.32, "asymmetry": 0.23, "Vzz_axis": "at 78° to its shortest bond (to C)"}}}, "ground_state": {"method": "r²SCAN", "program": "dft", "energy_above_hull_meV_per_atom": 61, "magnetic_order": "none"}, "notes_on_the_results": {"notes": ["In 10²¹ V/m², Vzz comes out as −18.9 (asymmetry 0.00) at Yb. That isn't given as a value, since the f shell may be partly filled, and this calculation can't be relied on for which of its orbitals are filled.", "By Löwdin's projections, C's p orbital along the axis of Vzz holds 1.13 electrons, and the two across it 1.01 each on average. These counts move charge from anions to cations, so they compare only between sites with like neighbours, and to about 0.03 electron. In our tests an imbalance of under 0.2 electron followed the gradient poorly."]}, "run_times": {"this_property": ["r²SCAN single point with electric field gradients (14 atoms, 1,800 k-points): 10 s on 16 vCPUs (AMD EPYC).", "r²SCAN single point with electric field gradients (14 atoms, 864 k-points): 17 s on 4 vCPUs (AMD EPYC).", "r²SCAN single point (14 atoms, 864 k-points): 22 s on 4 vCPUs (AMD EPYC).", "Together these used 5.3 vCPU-minutes."]}}